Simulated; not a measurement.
{"fragment": "NiCl2", "formula": "NiCl2", "covered_by": "Ni*, 9 in the cell, or 7.8 a nm²", "face": "NiSi(111)", "about": "Part of a network of reactions for the thermal atomic layer deposition of NiSi on itself. The slab was cut from the crystal at rev-vdW-DF2's lattice (a = 5.156, b = 3.364, c = 5.600 Å), and is 8.2 Å thick, with its lowest 57% of atoms held and Ni and Si outermost. In rev-vdW-DF2 it had the lowest surface energy, by only 1 to 3%, of 39 endings of 9 low-index faces that aren't polar, each in its smallest cell, at chemical potentials midway between those of the film's equilibria with its two neighbouring solids. In rev-vdW-DF2's tests of this slab with Cl, CO and an adatom, a finer k-mesh than the energies' moved an energy of adsorption by up to 0.01 eV (0.8%), a wider cell (where the site was the same) by 0.009 eV (0.7%), and more held layers by 0.03 eV (2.3%), where the percentages are of those energies' mean size.", "method": "Plane-wave PAW DFT in our DFT code. rev-vdW-DF2 made the structures and vibrations, from starts that learned potentials proposed, and r²SCAN+rVV10, optB88-vdW and RPBE are single points on those structures. optB88-vdW is close kin to rev-vdW-DF2, so their agreement shows little. RPBE has no dispersion, so it binds large fragments too weakly, to the slab and to each other. A star marks what is adsorbed. Energies are electronic, with no zero-point energy unless they say so. PET-MAD ran with D3 dispersion. The slab is Ni42Si48, with its lowest 51 atoms held, in a cell of 1.16 nm² by 25 Å, with a dipole correction. Its k-mesh is 2×2 shifted for structures and 3×3 shifted for energies, which are extrapolated from a Gaussian smearing of 0.2 eV. Each energy had a search for lower electronic states. rev-vdW-DF2's also tested for a magnet, and the other methods have spin only where it found one. But r²SCAN+rVV10, which favours magnets, was tried with spin on this layer in any case. In a bond or a structure the slab's atoms are marked (s) and the layer's (l), and z is from the slab's highest atom under the layer alone. Atoms count as bonded within 1.22 times the sum of their covalent radii plus 0.1 Å, and hollows of different stacking aren't told apart. Wavenumbers are with the slab held still, so by the reduced mass the stretch of a bond to one of its atoms is too low, by up to about half where that atom is much the lighter. The layer is held still too, so the stretch of a heavy atom's bond to one of its light atoms can be several times too low. The layer serves as the surface. Its atoms stay near their places in the lowest arrangement found in which all touch the slab, and none of the slab's moves by over about 1.8 Å. Each energy is taken against that layer alone. Whatever the equation names is added to the whole layer. Whether such a layer would form, or last at a process's temperature, isn't tested here.", "the_layer_alone_in_rev-vdW-DF2": {"copies_by_their_bonds": {"Ni to 1 Ni and 3 Si": 6, "Ni to 2 Ni and 3 Si": 3}, "contacts_of_bonding_length_between_copies": {"Ni–Ni": 9}}, "known_errors": ["Against 9 binding energies of H, O and small molecules on Ru, Rh and Ir, derived from measurements, the mean absolute error was 0.33 eV (29% of the mean size) in rev-vdW-DF2, 0.49 (43%) in r²SCAN+rVV10, 0.33 (29%) in optB88-vdW and 0.29 (25%) in RPBE. In rev-vdW-DF2, all of them were too strong. RPBE's error is mostly that of NH₃ and two alkanes, which it binds too weakly or not at all. In rev-vdW-DF2, 7 differences between them of over 0.2 eV (0.61 on average) were 25% off, and 100% had the right sign. So rev-vdW-DF2 missed our pass mark (0.2 eV and 25%, with differences under 50% off and 85% right in sign). Trends between faces are barely tested. No measured case had a halogen, a precursor or a large ligand, or was on Mo or a compound.", "In all 26 whole reactions that were checked against tabulated enthalpies (of metal halides, carbonyls and RuO₄), all four methods put the way from the gaseous precursor to the film too far uphill, by a mean 1.6 to 1.9 eV a molecule (47% to 57% of the mean size). Their spread doesn't show this error, and how it's shared among the steps is unknown.", "That check is of clean faces. Among spectators only two values were checked, water's binding among O on Ru and CO's barrier to burning among O on Rh (with 0.44 of a layer, against the measured 0.5), and the mean absolute error was 0.18 eV (20% of the mean size) in rev-vdW-DF2, 0.33 (37%) in r²SCAN+rVV10, 0.18 (21%) in optB88-vdW and 0.27 (30%) in RPBE. These are too few for a pass.", "A lower arrangement may exist. A fragment that is no step's reactant has seldom had such a start.", "Of 161 random states and tops on covered faces, a search twice as long from another seed found one lower by over 0.1 eV for 29 (18%), by 1.12 eV at most, and only a higher one for 25. It found one for 1 of the 2 that had none.", "In 14 random cases with no spin in the narrower cells, VASP's r²SCAN+rVV10 gave the saddles' heights over their two ends within 0.008 eV of this program's on average (1.0% of their mean size), and 0.04 eV at worst."], "search": "The learned potential PET-MAD relaxed 112 starts, and then 64 changes to the lowest. The starts brought the free molecule down onto the layer, and as that could bond its centre to the surface, 48 more were docked. Another learned potential relaxed the lowest again, with more starts. DFT relaxed 5 of the proposed structures.", "reaction": "NiCl2(g) → NiCl2*", "its_energy_eV": {"covered": {"rev-vdW-DF2": -4.47, "r²SCAN+rVV10": -4.39, "optB88-vdW": -4.38, "RPBE": -3.27, "range": "1.20 eV, 29% of their mean size (0.09 eV without RPBE)", "signs": "agree"}}, "in_rev-vdW-DF2": {"bonded": "Ni to 3 Ni and 2 Si; Cl to 1 Ni; Cl to 2 Ni", "bonds_to_the_slab_Å": {"Ni1–Si(s)": [2.3, 2.34], "Ni1–Ni(s)": [2.55], "Ni1–Ni(l)": [2.56, 2.58], "Cl2–Ni(l)": [2.26], "Cl3–Ni(l)": [2.29, 2.31]}, "own_bonds_Å": {"Ni1–Cl2": 2.28, "Ni1–Cl3": 2.36}, "bader_charge_e": -0.82, "bader_charges_e": {"Ni1": 0.18, "Cl2": -0.51, "Cl3": -0.48}, "work_function_eV": {"the_layer_alone": 4.85, "with_it": 5.23}, "wavenumbers_cm-1": "73 103 124 128 145 186 212 245 254", "structure_Å": "Ni1 0.00 0.00 1.32; Cl2 1.73 -0.91 2.49; Cl3 -0.86 1.68 2.73; Ni(s) 1.43 -0.34 -0.77; Si(s) -0.04 1.42 -0.54; Si(s) -0.20 -1.85 -0.03; Ni(l) -1.95 1.55 0.72; Ni(l) -2.26 -0.93 0.49; Ni(l) 3.18 -1.47 0.86; Ni(l) 0.03 3.03 1.08"}, "notes": ["So that value says nothing of the layer's effect, and isn't given."], "doubts": ["Some of these results are doubtful; see the notes after them."], "notes_on_the_results": {"doubts": ["On PET-MAD 45 of 112 starts of NiCl2* broke up, so it may split as it lands. Its state is only the lowest that stayed whole."]}, "run_times": ["a search for a fragment's layers with the learned potential PET-MAD (117 atoms): 2,787 s on 16 vCPUs (AMD EPYC).", "anneals by molecular dynamics, and relaxations with a learned potential, and not DFT (99 atoms): 106 s on one shared H100.", "relaxations with a learned potential, and not DFT, 2 runs (99 to 102 atoms): 1 to 16 s each on one shared H100.", "rev-vdW-DF2 relaxation of a slab in our DFT code, 10 runs (99 to 102 atoms): 73 to 172 s each on 16 vCPUs (AMD EPYC, Intel Xeon).", "rev-vdW-DF2 single point on a slab in our DFT code, with a search for lower electronic states, 3 runs (99 to 102 atoms): 52 to 388 s each on 16 vCPUs (AMD EPYC, Intel Xeon).", "a search for a fragment's poses with the learned potential PET-MAD (102 atoms): 795 s on 16 vCPUs (AMD EPYC).", "r²SCAN+rVV10 single point on a slab in our DFT code, with a search for lower electronic states, 3 runs (99 to 102 atoms): 136 to 349 s each on 16 vCPUs (AMD EPYC, Intel Xeon).", "optB88-vdW single point on a slab in our DFT code, with a search for lower electronic states, 2 runs (99 to 102 atoms): 45 to 61 s each on 16 vCPUs (AMD EPYC).", "RPBE single point on a slab in our DFT code, with a search for lower electronic states, 2 runs (99 to 102 atoms): 71 to 91 s each on 16 vCPUs (AMD EPYC, Intel Xeon).", "rev-vdW-DF2 force constants of an adsorbate by finite differences in our DFT code (102 atoms): 429 s on 16 vCPUs (Intel Xeon).", "r²SCAN+rVV10 single point on a slab in our DFT code, with a search for lower electronic states (102 atoms): 737 s on 32 vCPUs (Intel Xeon)."]}